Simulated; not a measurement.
{"formula": "La3RhSn5", "space_group": "P-62m", "property": "optical response and colour of a metal", "method": {"name": "r²SCAN", "program": "dft", "known_error": "In our tests on 21 metals, its reflectance near 633 nm missed the measured one by 4 percentage points in the median, but by 19 to 28 in copper, TiN and AuAl₂, and in an earlier test by 38 in VN."}, "notes": ["The spectrum is that of independent particles, without local fields or spin–orbit coupling. The free electrons' damping isn't calculated, but taken as 0.1 eV. The transitions between bands are smeared by 0.1 eV, and their lifetimes, which would smooth peaks and dips, are left out.", "A reflectance is a flat surface's at normal incidence, and the colour is that of its mirror reflection in daylight. They and ε are means over polarisations. The film is free-standing and has that mean ε, and the sunlight is AM1.5G. The sphere is far smaller than the wavelength, and a value for a range is a mean over photon energy. The dip is the lowest clear local minimum from 390 to 750 nm, and its place is only rough.", "r²SCAN misplaces the f levels of La, so the transitions from or to them are unreliable.", "The lowest plasmon is taken as the first energy at which ε₁ rises through zero with an ε₂ under 2, or under 5 if that zero is sharp. The strongest peak of energy loss can lie far higher. Over 8 eV ε₁ often grazes zero, so the plasmon can be many eV wide, and another zero could have counted. Its energy hasn't been tested against measurement."], "structure": {"cell": {"a": 7.927, "c": 4.55}, "sites": [["La", "3f", 0.3825, 0, 0], ["Rh", "1a", 0, 0, 0], ["Sn", "2d", "1/3", "2/3", 0.5], ["Sn", "3g", 0.7719, 0, 0.5]], "relaxed_in": "r²SCAN", "starting_structure": "a calculated one from the Alexandria database"}, "values": {"unscreened_plasma_energy_of_free_electrons_eV": 3.32, "least_unscreened_plasma_energy_over_polarisations_eV": 2.92, "polarisation_of_plasmon_and_onset": "across c", "lowest_plasmon_eV": 12.88, "interband_onset_eV": null, "reflectance_percent": {"450 nm": 54, "550 nm": 50, "633 nm": 52, "650 nm": 52}, "permittivity_at_633_nm": {"ε1": 0.91, "ε2": 19}, "dip_in_reflectance": {"wavelength_nm": 530, "reflectance_percent": 49}, "interband_ε2": {"0.5 eV": 60, "0.75 eV": 31, "1 eV": 24, "1.25 eV": 28, "1.5 eV": 26, "2 eV": 19, "3 eV": 16, "5 eV": 7.2}, "colour_CIELAB": {"L*": 76, "a*": 2, "b*": -3, "C*": 4}, "sunlight_absorbed_by_an_opaque_piece_percent": 44, "daylight_through_a_10_nm_film_percent": 24, "width_of_hyperbolic_range_eV": 0.0, "absorption_of_a_small_sphere_in_water_um2_per_um3": {"400 to 700 nm": 13, "700 to 1350 nm": 5.6}, "mean_interband_ε2_from_800_to_2500_nm": 31}, "ground_state": {"method": "r²SCAN", "program": "dft", "energy_above_hull_meV_per_atom": 70, "magnetic_order": "none"}, "notes_on_the_results": {"notes": ["The free electrons' plasma energy is 3.32 eV (3.5 across c and 2.9 along c). The plasmon is given for light polarised across c, where the crystal conducts best. That polarisation's ε₁ first rises through zero at 1.01 eV, but with an ε₂ of 29 that is too damped to count as a plasmon. The lowest zero that is sharp, or has little loss, is the plasmon at 12.88 eV.", "For light polarised across c, the ε₂ of the transitions between bands is already over 1 at 0.3 eV, the lowest energy that is looked at, so no onset is given. A clear window, in which it stays under 1 just above the plasmon, is looked for only where the plasmon lies under 5 eV.", "At 633 nm, by axis, ε is −1.0 + 22i across c and 4.8 + 14i along c. Depending on the polarisation, it reflects 56% across c and 43% along c, a contrast of 14 points by the unrounded values.", "The absorption of a small sphere of it in water has no strong, clear peak between 0.5 and 5 eV, but rises to 70 μm² per μm³ by 5 eV. The sphere's plasmon needs ε₁ near −3.5 and a small ε₂.", "From 2.47 eV to 3.15 eV, ε₁ is negative for one polarisation and positive for another, and that is the widest of several such stretches. But to count as hyperbolic it has to be larger in size than ε₂ in both, and no such range is 0.05 eV wide. Within that stretch it comes nearest at 2.89 eV, where ε is −5.6 + 17i across c and 5.2 + 16i along c."]}, "run_times": {"this_property": ["r²SCAN single point with independent-particle optics (9 atoms, 360 k-points, 170 bands, k·p interpolation between the k-points): 2.5 min on 4 vCPUs (AMD EPYC)."]}}